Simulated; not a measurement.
{"formula": "VOF", "space_group": "Pnma", "property": "band gap", "method": {"name": "HSE06, without phonons or spin–orbit coupling", "program": "dft", "known_error": "In our tests on seven magnetic oxides of Ti or V, HSE06's gap was 0.9 to 2.2 eV wider than the measured one."}, "notes": ["The least direct gap is taken within one spin.", "HSE06's band edges were sought on its k-mesh, at points where the ground state's bands lie at or near their edges, and where its own levels pointed to a narrower gap. So a place that symmetry doesn't fix is usually taken from those bands, and is only rough.", "Excitations within a partly filled d shell can absorb light far below this gap.", "Coordinates of k are in the reciprocal axes of the conventional cell.", "The remaining notes are on the crystal's structure and ground state.", "r²SCAN+U can choose the wrong magnetic order, or give one to a crystal that really has none."], "caution": "The crystal's structure or ground state is in some doubt; see the notes after the results.", "structure": {"cell": {"a": 9.849, "b": 3.252, "c": 3.712}, "sites": [["V", "4c", 0.101, 0.25, 0.2357], ["O", "4c", 0.0212, 0.25, 0.7433], ["F", "4c", 0.2775, 0.25, 0.5616]], "relaxed_in": "r²SCAN+U (U = 1 eV on V)", "starting_structure": "a calculated one from the Materials Project"}, "values": {"band_gap_eV": 3.14, "gap_type": "indirect", "valence_top_at": "near k = (0, 0.15, 0)", "conduction_bottom_at": "near k = (0.01, 0.02, 0.42)", "least_direct_gap_eV": 3.24, "least_direct_gap_at": "near k = (0.01, 0.02, 0.45)", "sizes_of_the_largest_moments_within_atomic_spheres_μB": {"V": 1.59}}, "ground_state": {"method": "r²SCAN+U", "program": "dft", "energy_above_hull_meV_per_atom": 35, "band_gap_eV": 1.6, "magnetic_order": "ferromagnetic", "kind_of_order_is_decided_in_this_method": false}, "notes_on_the_results": {"notes": ["Both edges belong to the majority spin.", "The remaining notes are on the crystal's structure and ground state.", "The crystal lies 35 meV per atom above another structure of this formula, one from our own calculations in space group Pmn2_1.", "The magnetic order is undecided, since the lowest states are too close to rank with confidence.", "The gap depends on the order: in r²SCAN+U and on the same k-points, another state, with opposed spins and no net moment, has a gap that is 0.08 eV wider."]}, "run_times": {"this_property": ["HSE06 single point with band energies (12 atoms, 72 k-points, bands at 8 k-points, spin-polarised): 15 s on 16 vCPUs (AMD EPYC)."]}}